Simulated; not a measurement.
{"formula": "K2ZrSi3O9", "space_group": "P6_3/m", "property": "point defect", "of": {"defect": "Nb on Zr's site"}, "method": {"name": "DD-RSH-CAM supercell at one k-point, with the atoms held where r²SCAN left them after a search in PBEsol, and corrected for its size", "program": "VASP 6.6.1, with our DFT code for the band gap and the permittivities, and pydefect 0.10.1 for the correction", "known_error": "Seventeen donors' levels were 0.19 eV from measured ones on average, but the six deeper than 0.1 eV were 0.4 off and the worst 1.7."}, "notes": ["Charges from +1 to −3 were calculated, in a supercell of 90 atoms whose images lie 10.2 Å apart. There, at one mean-value k-point, away from Γ, VASP relaxed 19 defect structures with PBEsol, and then, with r²SCAN, the best at each charge that the defect held. A relaxation stops, often at its first step in the second functional, once it is predicted to gain under 4 meV more in the first or 8 meV in the second, and that gain is counted. One that runs out of steps may have up to 50 meV left. The size correction (after Kumagai and Oba) uses a static permittivity of 8.8 to 9.4 by axis.", "VASP then ran DD-RSH-CAM on six of the defect's structures and on the perfect cell, with the atoms held. Those are the states that were stable in r²SCAN or might become so, with any other spin that lay lowest in PBEsol but that neither of the two could hold, and the hybrid hasn't tested any other charge. The valence-band top is the perfect cell's highest level, moved by r²SCAN's step from its k-point to the true top, and the gap of 9.1 eV is DD-RSH-CAM's by our DFT code. DD-RSH-CAM's share of exact exchange falls from 100% at short range to 37% at long range, which is the inverse of the crystal's electronic permittivity, and is half way between at 0.3 Å. Where a band edge is made of d levels whose shell isn't full, DD-RSH-CAM's gap can be far too wide: by 1 to 3 eV in the monoxides from MnO to NiO (Liu et al., 2020, J. Phys.: Condens. Matter 32, 015502). In our tests it is 0.7 eV too wide in TiO₂, whose shell is empty, and in LiCoO₂, whose cobalt has no moment, it is 6.5 eV where HSE06 gives 4.2.", "Where Nb has a partly filled d or f shell, its levels are less sure, since its structures and spins come from semilocal functionals, and a hybrid too can misplace such a shell.", "Each charge's spin was chosen at a k-point that splits degenerate levels, and in PBEsol unless another came close there, so a higher one may be the true one. Only the nearest neighbours are listed, so longer bonds may be left out.", "The remaining notes are on the crystal's structure and ground state.", "The gap in r²SCAN is typically 20 to 30% too narrow, by our tests."], "caution": "Some of these results are doubtful; see the notes after them.", "values": {"host_band_gap_eV": 9.13, "stable_charges": [1, 0, -1, -2], "transition_levels": [{"charges": "+1/0", "above_valence_band_eV": 5.4, "below_conduction_band_eV": 3.72}, {"charges": "0/-1", "above_valence_band_eV": 7.04, "below_conduction_band_eV": 2.08}, {"charges": "-1/-2", "above_valence_band_eV": 8.8, "below_conduction_band_eV": 0.32}]}, "structure": {"cell": {"a": 6.927, "c": 10.242}, "sites": [["K", "4f", "1/3", "2/3", 0.0547], ["Zr", "2b", 0, 0, 0], ["Si", "6h", 0.3859, 0.1241, 0.25], ["O", "6h", 0.4841, 0.3949, 0.25], ["O", "12i", 0.0161, 0.7611, 0.6167]], "relaxed_in": "r²SCAN", "starting_structure": "a measured one from the Crystallography Open Database"}, "ground_state": {"method": "r²SCAN", "program": "our DFT code", "energy_above_hull_meV_per_atom": 0, "magnetic_order": "none"}, "notes_on_the_results": {"notes": ["As the Fermi level rises through the gap, the defect's charge goes from +1 to 0, then −1, then −2. (+1/0) lies 5.40 eV above the valence-band top and 3.72 eV below the conduction-band bottom. (0/−1) lies 7.04 eV above the valence-band top and 2.08 eV below the conduction-band bottom. (−1/−2) lies 8.80 eV above the valence-band top and 0.32 eV below the conduction-band bottom.", "Counting from the valence-band top, the study from r²SCAN's energies, in HSE06's gap of 6.7 eV, has (+1/0) at 4.31 eV; (0/−1) at 5.59 eV. That puts (+1/0) 2.37 eV and (0/−1) 1.09 eV below HSE06's conduction-band bottom.", "At a charge of +1, it has 6 O at 2.00 Å, where Zr had 6 O at 2.09 Å. At a charge of 0, with one unpaired electron and 92% of the atoms' spin on one Nb, it has 6 O at 2.03 to 2.09 Å, where Zr had 6 O at 2.09 Å. At a charge of −1, with two unpaired electrons and 96% of the atoms' spin on one Nb, it has 6 O at 2.15 to 2.21 Å, where Zr had 6 O at 2.09 Å. At a charge of −2, with three unpaired electrons and 97% of the atoms' spin on one Nb, it has 6 O at 2.26 Å, where Zr had 6 O at 2.09 Å.", "In DD-RSH-CAM some of the charge is in a band at a charge of −3, so that state is left out.", "In the study in r²SCAN, the last electron at a charge of −2 is bound hardly more deeply, if at all, than one that traps itself in the perfect crystal, which gains 0.80 eV with its self-interaction avoided. So it may belong or pass to the host, and that charge may not be stable."]}, "run_times": {"this_property": ["Our DFT code, r²SCAN DFPT permittivity and Born charges with their ground state (30 atoms, 48 k-points, further k-points of its own for the field's response): 18 s on 16 vCPUs (AMD EPYC).", "Our DFT code, RPA@r²SCAN dielectric matrix at one q-point with its ground state (30 atoms, 4 k-points, 1,775 empty bands, 150 eV screening cutoff): 75 s on 16 vCPUs (Intel Xeon).", "Our DFT code, DD-RSH-CAM single point (30 atoms, 18 k-points): 1.8 min on 16 vCPUs (Intel Xeon).", "Our DFT code, DD-RSH-CAM's screened stand-in single point with band energies (30 atoms, 18 k-points, bands at 1 k-point): 1.7 min on 16 vCPUs (Intel Xeon).", "Our DFT code, r²SCAN single point (30 atoms, 48 k-points): 14 s on 4 vCPUs (Intel Xeon 6975P-C).", "Our DFT code, HSE06 single point with band energies (30 atoms, 18 k-points, bands at 1 k-point): 97 s on 16 vCPUs (Intel Xeon).", "Our DFT code, r²SCAN single point with band energies (30 atoms, 75 k-points, bands at 4 k-points): 9 s on 16 vCPUs (Intel Xeon).", "Our DFT code, r²SCAN DFPT Γ-point phonons, permittivity and Born charges with their ground state (30 atoms, 48 k-points, further k-points of its own for the field's response): 2.6 min on 16 vCPUs (Intel Xeon).", "pydefect, finite-size charge corrections, 26 runs: 2 to 4 s each on 4 vCPUs, summing to 59 s.", "Its runs, timed or not, include those on the perfect crystal, and the semilocal search for the defect's structures."]}}